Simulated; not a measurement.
{"material": "amorphous SiO₂/largely crystalline HfO₂ with an oxide layer of 50% Po and 50% Ta", "family": "dipole layers between amorphous silica and largely crystalline hafnia", "design": {"dopant": "Po", "codopant": "Ta", "share": 50}, "added_cations_1e14_per_cm2": {"Po": 3.63, "Ta": 3.63}, "method": "Learned potentials made this structure. NEP89 quenched the two films, and PET-MAD relaxed them, and then, with every mass set to 25 u, melted the middle of the stack at 5000 K, held it at 3200 K for 4.5 ps, cooled it to 1400 K in 9 ps and then to 100 K, and relaxed it. r²SCAN at 500 eV (PAW, Γ point, dipole correction) then relaxed it for up to 12 steps, towards 0.12 eV/Å. Atoms tagged 0 stayed where the potentials put them, and those tagged 2 moved as one body. The undoped stacks' and crystalline oxides' values were calculated beforehand in the DFT code, with the same PAW files. A threshold shift is the vacuum step of a blank, which is the same stack with a layer of HfO₂, less this stack's.", "check_against_measurements": "This method missed its check: for six elements, differences between mean shifts were 0.32 V off, where 0.25 was allowed and predicting no change gives 0.44. That supports a large change's direction, and not its size. The other quantities are unchecked. No measured shift was compared for Po.", "limits": "There is no silicon channel, gate metal or fixed charge, and the layer was put at the interface by hand. The potentials have no explicit long-range electrostatics. PET-MAD's energies favour large dipoles more than r²SCAN's do, so it probably exaggerates differences between layers. The slab's free faces can set its gap. The melt's height is fixed by an assumed volume for each oxide, which the added thickness mostly repeats.", "note": "This is one small glass. Its step scatters from glass to glass by 0.6 to 1.2 V, depending on the layer, so only the mean of many is a prediction. A state's shares are as the DFT code divides it among the atoms, and another division would give other shares.", "zero_of_the_shifts": "The blank only adds HfO₂ to HfO₂, which should shift nothing, yet its vacuum step lies 0.26 ± 0.05 V from that of the stack with no layer, for an unknown cause. So the zero of these shifts is unsure by about that much, and those from the blank were mostly more negative than the measured ones.", "threshold_shift_of_all_cells_V": {"mean": -0.796, "standard_error": 0.076, "cells": 125, "mean_from_the_stack_with_no_layer": -0.512}, "r2SCAN": {"vacuum_step_hafnia_less_silica_eV": -1.21, "slab_gap_eV": 3.101, "highest_filled_state_shares": {"O": 0.94, "Si": 0.0, "Hf": 0.05, "Ta": 0.0, "Po": 0.0}, "lowest_empty_state_shares": {"O": 0.47, "Si": 0.02, "Hf": 0.02, "Ta": 0.01, "Po": 0.48}, "threshold_shift_V": -0.696, "largest_force_left_eV_per_angstrom": 0.077, "dopants": {"Po": {"effective_coordination_number": 3.32, "oxygen_bond_angstrom": 2.041, "share_of_its_oxygens_on_Si": 0.5, "share_of_its_oxygens_on_Hf": 0.42}, "Ta": {"effective_coordination_number": 5.49, "oxygen_bond_angstrom": 1.964, "share_of_its_oxygens_on_Si": 0.2, "share_of_its_oxygens_on_Hf": 0.8}}, "Si_O_Si_bridges": 41, "oxygens_on_one_Si": 14, "O_O_bonds": 0}, "structure_from_the_learned_potentials": {"cell_angstrom": [10.5, 10.5, 30.0], "elements": "O O O O O Si O Si O O O O Si O Si O Si O Si O O O O Si O Si Si Si O Si O O O Si O Si Si O Si Si O O Si O O Si O Si O O O O O O O Si Si O O O O Si O O O O O O Si O O Si O Hf O O O O Hf Hf O O Hf O O Hf O O Hf O Hf O O O O O Hf O Hf O O O O O O O Hf O O O Hf Hf Hf O O Hf O Hf Hf O O O Hf Hf Hf O O O O O O Hf Hf Hf O O Hf O O O O O O Hf O O Ta O O O O O O O Po O O Po O O Po Ta Ta O Po O O O O Ta", "tags": "00010111010101100110000000010110111000000010110111001100010111111011110112222121121122112121222212112222122121122112121222111122211211121111121211111111111111111111111111", "positions_angstrom": [[1.98, 3.914, 8.067], [7.871, 2.614, 8.185], [5.545, 5.747, 6.689], [4.98, 8.02, 10.308], [4.013, 0.08, 6.109], [2.502, 2.061, 11.6], [2.819, 9.353, 10.592], [0.112, 6.115, 11.443], [9.98, 6.447, 5.307], [8.971, 0.877, 9.897], [4.756, 4.007, 8.457], [4.509, 9.917, 14.121], [0.583, 4.335, 8.797], [7.162, 9.469, 10.037], [4.779, 6.774, 11.273], [0.914, 9.46, 9.047], [7.845, 2.907, 6.57], [0.538, 5.436, 12.888], [2.056, 10.438, 9.65], [8.814, 4.104, 6.049], [8.344, 1.584, 5.735], [6.611, 7.559, 8.366], [1.002, 4.284, 5.654], [5.262, 9.753, 6.725], [1.362, 9.98, 6.533], [8.335, 0.04, 6.257], [10.143, 5.045, 6.148], [8.923, 9.593, 13.569], [5.351, 8.254, 6.102], [3.647, 9.201, 17.573], [10.31, 8.271, 16.185], [2.798, 0.661, 8.361], [6.977, 3.128, 13.159], [8.019, 0.036, 10.888], [2.136, 0.673, 14.747], [9.176, 7.733, 5.946], [5.084, 4.227, 6.887], [10.095, 8.07, 7.243], [2.203, 3.553, 6.479], [0.196, 9.522, 7.598], [6.27, 3.27, 6.319], [4.989, 9.603, 8.312], [3.092, 10.466, 13.616], [9.394, 0.018, 7.512], [6.947, 1.083, 11.521], [4.497, 3.949, 10.05], [2.123, 1.965, 6.174], [2.349, 8.322, 11.755], [9.026, 9.867, 11.963], [5.755, 3.345, 10.825], [6.756, 10.362, 6.596], [8.835, 9.25, 5.328], [1.684, 10.198, 20.076], [6.284, 7.671, 14.494], [10.26, 2.956, 8.97], [2.582, 0.539, 6.761], [6.294, 7.138, 6.819], [3.452, 1.035, 12.434], [7.734, 7.048, 6.138], [3.536, 7.274, 12.207], [8.306, 3.212, 10.778], [6.992, 2.703, 11.611], [4.247, 5.473, 10.506], [9.005, 6.326, 11.525], [1.562, 1.131, 10.646], [10.331, 5.324, 7.75], [3.251, 3.051, 10.567], [0.628, 5.143, 10.219], [8.846, 2.416, 9.462], [7.411, 10.084, 13.874], [3.7, 4.014, 6.071], [5.963, 8.716, 9.282], [5.348, 2.406, 21.064], [1.787, 7.425, 23.165], [5.285, 0.742, 24.693], [0.037, 1.055, 22.866], [5.284, 3.549, 24.63], [5.377, 5.104, 14.3], [8.788, 2.174, 23.16], [3.366, 4.032, 20.528], [10.114, 7.756, 19.003], [1.785, 0.742, 24.688], [3.571, 8.958, 20.568], [8.99, 10.197, 20.482], [5.288, 8.802, 24.639], [5.288, 7.426, 23.169], [5.226, 10.232, 20.755], [3.532, 2.464, 19.079], [3.538, 10.09, 24.264], [7.528, 9.225, 16.385], [0.039, 10.092, 24.262], [2.411, 5.134, 15.012], [3.536, 1.056, 22.872], [8.787, 5.989, 24.69], [5.282, 5.988, 24.692], [7.041, 8.834, 22.687], [0.663, 10.194, 16.191], [0.037, 6.308, 22.87], [5.97, 3.198, 14.858], [5.226, 4.951, 20.805], [1.785, 5.988, 24.686], [3.536, 6.309, 22.87], [1.783, 3.549, 24.625], [7.036, 6.31, 22.877], [6.852, 2.619, 18.993], [3.53, 3.578, 22.675], [0.034, 4.838, 24.255], [9.721, 10.225, 17.771], [0.036, 8.829, 22.684], [7.464, 7.971, 18.992], [0.011, 3.784, 20.569], [3.533, 4.839, 24.256], [5.286, 2.174, 23.163], [8.789, 5.047, 21.001], [1.589, 4.911, 20.703], [7.038, 10.092, 24.268], [7.185, 4.1, 16.038], [1.786, 2.174, 23.157], [5.334, 1.286, 19.415], [1.79, 8.8, 24.634], [8.785, 3.55, 24.629], [0.032, 3.58, 22.672], [8.879, 4.384, 16.943], [5.129, 6.314, 19.13], [8.667, 1.38, 18.972], [6.98, 0.121, 18.983], [7.035, 3.583, 22.677], [7.037, 1.059, 22.879], [8.788, 8.801, 24.642], [9.826, 4.808, 18.813], [10.151, 4.847, 15.455], [7.035, 4.839, 24.261], [6.967, 3.868, 20.611], [7.142, 9.229, 20.524], [8.788, 7.658, 21.09], [8.792, 0.743, 24.69], [0.088, 8.906, 20.574], [1.851, 7.877, 21.075], [3.809, 8.029, 18.733], [1.517, 1.228, 17.312], [8.661, 2.449, 20.892], [3.545, 8.832, 22.683], [6.242, 6.501, 11.893], [8.788, 7.428, 23.17], [3.733, 0.019, 18.587], [7.064, 5.4, 19.169], [6.11, 9.967, 15.235], [4.908, 9.103, 16.596], [3.957, 2.811, 14.942], [3.588, 5.22, 18.936], [9.032, 2.482, 17.36], [2.139, 9.23, 13.094], [5.453, 6.255, 17.098], [1.889, 2.379, 21.004], [2.015, 2.938, 14.815], [10.008, 10.319, 14.504], [6.088, 1.252, 15.667], [0.788, 6.322, 14.706], [1.003, 7.504, 11.381], [0.164, 2.112, 19.325], [4.669, 6.673, 15.332], [8.866, 8.429, 17.365], [8.733, 6.33, 19.519], [5.22, 7.674, 20.888], [7.684, 6.375, 13.289], [8.997, 7.944, 13.762], [2.264, 9.102, 16.776], [1.733, 2.92, 12.761], [8.634, 6.48, 17.352], [1.921, 1.367, 19.142]]}, "structure_after_r2SCAN": {"cell_angstrom": [10.5, 10.5, 30.0], "elements": "O O O O O Si O Si O O O O Si O Si O Si O Si O O O O Si O Si Si Si O Si O O O Si O Si Si O Si Si O O Si O O Si O Si O O O O O O O Si Si O O O O Si O O O O O O Si O O Si O Hf O O O O Hf Hf O O Hf O O Hf O O Hf O Hf O O O O O Hf O Hf O O O O O O O Hf O O O Hf Hf Hf O O Hf O Hf Hf O O O Hf Hf Hf O O O O O O Hf Hf Hf O O Hf O O O O O O Hf O O Ta O O O O O O O Po O O Po O O Po Ta Ta O Po O O O O Ta", "tags": "00010111010101100110000000010110111000000010110111001100010111111011110112222121121122112121222212112222122121122112121222111122211211121111121211111111111111111111111111", "positions_angstrom": [[1.98, 3.914, 8.067], [7.871, 2.614, 8.185], [5.545, 5.747, 6.689], [5.002, 7.993, 10.304], [4.013, 0.08, 6.109], [2.558, 2.023, 11.602], [2.846, 9.309, 10.557], [0.155, 6.089, 11.431], [9.98, 6.447, 5.307], [8.994, 0.866, 9.872], [4.756, 4.007, 8.457], [4.603, 9.847, 14.071], [0.583, 4.335, 8.797], [7.173, 9.458, 10.022], [4.834, 6.738, 11.265], [0.914, 9.46, 9.047], [7.845, 2.907, 6.57], [0.546, 5.394, 12.874], [2.071, 10.418, 9.648], [8.814, 4.104, 6.049], [8.344, 1.584, 5.735], [6.611, 7.559, 8.366], [1.002, 4.284, 5.654], [5.262, 9.753, 6.725], [1.362, 9.98, 6.533], [8.335, 0.04, 6.257], [10.143, 5.045, 6.148], [9.016, 9.508, 13.491], [5.351, 8.254, 6.102], [3.758, 9.099, 17.474], [10.437, 8.16, 16.091], [2.798, 0.661, 8.361], [7.044, 3.124, 13.123], [8.067, 0.001, 10.861], [2.233, 0.624, 14.697], [9.176, 7.733, 5.946], [5.084, 4.227, 6.887], [10.095, 8.07, 7.243], [2.203, 3.553, 6.479], [0.196, 9.522, 7.598], [6.27, 3.27, 6.319], [4.989, 9.603, 8.312], [3.192, 10.418, 13.571], [9.394, 0.018, 7.512], [7.017, 1.044, 11.532], [4.522, 3.908, 10.047], [2.123, 1.965, 6.174], [2.408, 8.283, 11.736], [9.097, 9.792, 11.887], [5.771, 3.257, 10.801], [6.756, 10.362, 6.596], [8.835, 9.25, 5.328], [1.771, 10.08, 19.944], [6.398, 7.586, 14.439], [10.26, 2.956, 8.97], [2.582, 0.539, 6.761], [6.294, 7.138, 6.819], [3.548, 0.994, 12.394], [7.734, 7.048, 6.138], [3.593, 7.236, 12.207], [8.329, 3.199, 10.766], [7.028, 2.662, 11.587], [4.296, 5.423, 10.534], [9.046, 6.29, 11.474], [1.592, 1.088, 10.677], [10.331, 5.324, 7.75], [3.268, 3.017, 10.549], [0.676, 5.128, 10.213], [8.854, 2.405, 9.448], [7.514, 10.032, 13.807], [3.7, 4.014, 6.071], [5.966, 8.715, 9.278], [5.441, 2.307, 20.943], [1.889, 7.311, 23.053], [5.386, 0.628, 24.58], [0.138, 0.942, 22.754], [5.385, 3.435, 24.518], [5.401, 5.026, 14.234], [8.89, 2.061, 23.048], [3.49, 3.908, 20.416], [10.226, 7.634, 18.898], [1.886, 0.629, 24.575], [3.674, 8.834, 20.471], [9.095, 10.073, 20.365], [5.39, 8.688, 24.526], [5.39, 7.312, 23.057], [5.31, 10.127, 20.644], [3.639, 2.351, 18.958], [3.64, 9.977, 24.152], [7.657, 9.146, 16.291], [0.14, 9.979, 24.15], [2.471, 5.06, 15.005], [3.638, 0.943, 22.76], [8.889, 5.876, 24.578], [5.384, 5.875, 24.58], [7.143, 8.72, 22.575], [0.78, 10.095, 16.095], [0.138, 6.195, 22.758], [6.036, 3.149, 14.818], [5.342, 4.858, 20.688], [1.887, 5.875, 24.573], [3.638, 6.196, 22.758], [1.885, 3.436, 24.513], [7.138, 6.196, 22.765], [6.952, 2.513, 18.88], [3.632, 3.465, 22.563], [0.136, 4.724, 24.142], [9.843, 10.106, 17.682], [0.138, 8.716, 22.572], [7.572, 7.862, 18.879], [0.123, 3.677, 20.464], [3.634, 4.725, 24.144], [5.387, 2.061, 23.051], [8.892, 4.938, 20.894], [1.712, 4.778, 20.607], [7.14, 9.978, 24.156], [7.266, 4.046, 15.964], [1.887, 2.06, 23.044], [5.434, 1.175, 19.306], [1.892, 8.686, 24.522], [8.887, 3.437, 24.516], [0.133, 3.466, 22.559], [8.963, 4.274, 16.883], [5.23, 6.198, 19.012], [8.772, 1.269, 18.873], [7.084, 0.012, 18.899], [7.136, 3.47, 22.565], [7.139, 0.946, 22.766], [8.89, 8.688, 24.53], [9.958, 4.706, 18.712], [10.229, 4.752, 15.393], [7.137, 4.726, 24.149], [7.069, 3.757, 20.503], [7.235, 9.116, 20.419], [8.884, 7.54, 20.974], [8.893, 0.629, 24.577], [0.189, 8.789, 20.471], [1.953, 7.771, 20.958], [3.899, 7.918, 18.617], [1.608, 1.149, 17.198], [8.762, 2.341, 20.771], [3.647, 8.719, 22.57], [6.306, 6.473, 11.865], [8.89, 7.315, 23.058], [3.815, -0.083, 18.472], [7.18, 5.278, 19.035], [6.222, 9.902, 15.17], [5.05, 9.017, 16.537], [4.043, 2.724, 14.99], [3.698, 5.096, 18.814], [9.137, 2.367, 17.25], [2.222, 9.188, 13.075], [5.541, 6.165, 16.975], [2.011, 2.251, 20.881], [2.119, 2.852, 14.837], [10.12, 10.222, 14.414], [6.186, 1.178, 15.622], [0.864, 6.226, 14.682], [1.053, 7.471, 11.397], [0.265, 1.994, 19.228], [4.77, 6.617, 15.24], [8.981, 8.322, 17.275], [8.838, 6.22, 19.414], [5.327, 7.569, 20.759], [7.766, 6.313, 13.209], [9.06, 7.864, 13.696], [2.404, 8.99, 16.622], [1.832, 2.868, 12.796], [8.753, 6.377, 17.244], [2.027, 1.256, 19.039]]}, "run_times": ["melt and quench of 2 cells with the learned potential PET-MAD, 64 runs (170 atoms): 2,126 to 9,686 s each on 4 vCPUs (AMD EPYC, Intel Xeon).", "r²SCAN relaxation, 126 runs (170 atoms): 477 to 2,727 s each on 16 vCPUs (AMD EPYC, Intel Xeon).", "HSE06 single point, 4 runs (170 atoms): 732 to 1,342 s each on 16 vCPUs (AMD EPYC, Intel Xeon)."]}